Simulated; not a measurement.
{"formula": "Nb", "space_group": "Im-3m", "property": "the bulk modulus, at the volume where the RPA's energy is least", "method": {"name": "the RPA on the bulk modulus, starting from the crystal as relaxed in r²SCAN", "program": "VASP 6.6.1; our DFT code", "by_quantity": ["bulk modulus: RPA"], "in_general": "Exact exchange plus correlation in the random-phase approximation (RPA), on r²SCAN's orbitals, at five volumes, without vibrations. The ground state's own method gives the curve's shape. Against measurements listed by Goldzak et al. (2022) and Levämäki et al. (2014), it missed on average by 2% for seven simple insulators, 4% for ten nonmagnetic transition metals and 7% for five soft metals. r²SCAN missed by 3, 8 and 6%. VASP gives the exchange and correlation energies, or our DFT code for a soft metal, and in a check the other repeats them. Our own scripts choose the cells, combine and extrapolate the runs, and fit the curve.", "caveats": ["The error is judged from the energies' scatter and their changes with the settings, and from the error of the volume, on which a modulus depends steeply. It leaves out the RPA's own error."]}, "notes": ["VASP calculated the energy by the RPA, with exact exchange, on r²SCAN's orbitals, at 14.74, 16.29, 18.01, 19.90 and 21.99 Å³ per atom.", "The error is judged from the energies' scatter and their changes with the settings, and from the error of the volume, on which a modulus depends steeply. It leaves out the RPA's own error. The calculations went as far as 512 k-points."], "values": {"bulk_modulus_by_the_RPA_in_GPa": 176}, "structure": {"cell": {"a": 3.302}, "sites": [["Nb", "2a", 0, 0, 0]], "relaxed_in": "r²SCAN", "starting_structure": "a measured one from the Crystallography Open Database"}, "notes_on_the_results": {"notes": ["Bulk modulus by the RPA: 176 ± 11 GPa, at zero pressure and without vibrations. That is at 17.93 Å³ per atom, where its energy is least.", "From the same cells r²SCAN gives 175 GPa, at its own 18.01 Å³ per atom. The two methods' own moduli differ by no more than the error, so this doesn't settle which is the larger.", "At those volumes the RPA's energy lies 415, 92, 0, 92 and 366 meV per atom above the lowest of them, and r²SCAN's figures are 439, 103, 0, 93 and 351.", "r²SCAN's curve is scaled and tilted to fit the RPA's energies, which scatter about it by 4.9 meV per atom. The symmetry is kept, so nothing here tests whether the crystal is stable."], "on_the_method": {"uncertainty_of_the_calculation": {"bulk modulus": "10 GPa"}}}, "run_times": {"this_calculation": ["Our DFT code, r²SCAN relaxation in a fixed cell, 5 runs (1 atom, 23×23×23 k-mesh, 1 step): 3 to 5 s each on 4 vCPUs (Intel Xeon), summing to 20 s."]}}